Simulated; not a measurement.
{"formula": "V6FeRh", "space_group": "Cmmm", "property": "plasma frequency and Fermi velocity", "method": {"name": "r²SCAN", "program": "The DFT code and BoltzTraP2 26.3.1", "known_error": "In our tests on 28 metals, its plasma frequencies missed the measured ones by 13% in the median and were mostly too high, most of all in the magnets Fe and FeSn, at 1.7 and 2.6 times the measured."}, "notes": ["BoltzTraP2 interpolated the bands from 2253 irreducible k-points. The sums over the Fermi surface are at 300 K, without spin–orbit coupling. The plasma frequency is Drude's, unscreened. All electrons are taken to have one mean free path λ, which isn't calculated. Correlations that make electrons heavier are left out.", "These are the figures of the magnetic order that is given, and can change much with that order.", "The remaining notes are on the crystal's structure and ground state.", "r²SCAN puts the magnetic metals Cr, Fe and Co too low in energy beside many of their compounds, so one that has been made can seem unstable, most of all where that element is among its competing phases.", "r²SCAN can give a metal moments that are too large, or that the real one lacks, and can choose the wrong order."], "structure": {"cell": {"a": 5.942, "b": 8.375, "c": 4.165}, "sites": [["V", "4e", 0.25, 0.25, 0], ["V", "4h", 0.2427, 0, 0.5], ["V", "4j", 0, 0.2482, 0.5], ["Fe", "2a", 0, 0, 0], ["Rh", "2b", 0.5, 0, 0]], "relaxed_in": "r²SCAN", "starting_structure": "a calculated one from the Alexandria database"}, "values": {"plasma_frequency_eV": 4.43, "rms_fermi_velocity_1e5_m_per_s": 3.82, "resistivity_times_mean_free_path_1e-16_ohm_m2": 10.7, "lowest_plasma_frequency_eV": 4.32, "highest_plasma_frequency_eV": 4.57, "resistivity_times_mean_free_path_along_best_axis_1e-16_ohm_m2": 9.85, "resistivity_times_mean_free_path_along_worst_axis_1e-16_ohm_m2": 11.5, "spin_polarisation_of_current_percent": -11}, "ground_state": {"method": "r²SCAN", "program": "dft", "energy_above_hull_meV_per_atom": 42, "magnetic_order": "ferrimagnetic"}, "notes_on_the_results": {"notes": ["The plasma frequency is 4.57 eV along a, 4.39 along b and 4.32 along c, with a root mean square of 4.43.", "The resistivity times λ is 9.85 × 10⁻¹⁶ Ω m² along a, 11.1 along b and 11.5 along c, with a harmonic mean of 10.7.", "The mean plasma frequency is 2.95 eV for the majority spin and 3.30 eV for the minority spin, which add in squares. In these sums the two spins have 0.38 and 0.29 states per eV and atom, with root-mean-square velocities of 3.38 and 4.32 × 10⁵ m/s. With one relaxation time, the current's spin polarisation is 11%, in favour of the minority spin."]}, "run_times": {"this_property": ["r²SCAN single point with band energies, 11 runs (8 atoms, 840 k-points, spin-polarised): from 19 s (bands at 128 k-points) to 34 s (bands at 563 k-points) on 16 vCPUs, summing to 5.0 min.", "BoltzTraP2, band interpolation and Boltzmann transport, 4 runs (8 atoms): from 7 s (18 bands, 128 irreducible k-points) to 35 s (19 bands, 2,253 irreducible k-points) on 4 vCPUs (AMD EPYC), summing to 65 s.", "Together these used 84 vCPU-minutes."]}}